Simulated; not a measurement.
{"formula": "Ba2Pd6GaSn", "space_group": "C2/m", "property": "Mössbauer parameters", "of": {"nucleus": "119Sn"}, "method": {"name": "r²SCAN", "program": "dft", "known_error": "In our tests its isomer shifts missed 27 measured ones by 0.12 mm/s on average, and its splittings were typically a quarter off, and too large for tin(II)."}, "notes": ["The parameters are for atoms at rest. Velocities are for the γ ray of 23.87 keV. The splitting has the sign of eQVzz, for the excited level's tabulated quadrupole moment Q of −132 mb (Stone, IAEA, INDC(NDS)-0833, 2021).", "The isomer shift is against CaSnO₃ or SnO₂, from the density at the nucleus by a straight line that is fitted to the measured shifts of 27 sites. How well it ranks similar crystals hasn't been tested.", "Spin–orbit coupling is left out, which can move the gradients at and beside Sn. In our tests it moved some heavy elements' by next to nothing, and Bi's in Bi₂Se₃ by over half."], "structure": {"cell": {"a": 12.45, "b": 5.736, "c": 8.521, "beta": 131.06}, "sites": [["Ba", "4i", 0.2555, 0, 0.7073], ["Pd", "4i", 0.2466, 0, 0.1124], ["Pd", "8j", 0.0273, 0.2443, 0.782], ["Ga", "2a", 0, 0, 0], ["Sn", "2d", 0, 0.5, 0.5]], "relaxed_in": "r²SCAN", "starting_structure": "a calculated one from the Alexandria database"}, "values": {"sites": {"Sn": {"isomer_shift_mm_per_s": 1.71, "quadrupole_splitting_mm_per_s": 1.6, "Vzz_1e21_V_per_m2": -19.2, "asymmetry": 0.1, "Vzz_axis": "at 38° to its shortest bond (to Pd)"}}}, "ground_state": {"method": "r²SCAN", "program": "dft", "energy_above_hull_meV_per_atom": 45, "magnetic_order": "none"}, "notes_on_the_results": {"notes": ["By Löwdin's projections, Sn's valence shell holds 1.33 s and 2.81 p electrons, of which the p orbital along the axis of Vzz holds 1.07 electrons, and the two across it 0.87 each on average. These counts move charge from anions to cations, so they compare only between sites with like neighbours, and to about 0.03 electron. In our tests an imbalance of under 0.2 electron followed the gradient poorly. In a few test crystals an s electron was worth about +3.6 mm/s of shift, and a p electron −0.4."]}, "run_times": {"this_property": ["r²SCAN single point with electric field gradients, 2 runs (10 atoms): 19 s (864 k-points) and 27 s (1,792 k-points) on 16 vCPUs (AMD EPYC).", "r²SCAN single point (10 atoms, 384 k-points): 18 s on 16 vCPUs (AMD EPYC).", "Together these used 17 vCPU-minutes."]}}